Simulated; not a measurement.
{"formula": "La3Ga5SiO14", "space_group": "P3", "property": "Seebeck coefficient against doping and temperature", "of": {"carriers": "electrons"}, "method": {"name": "Boltzmann equation at a constant relaxation time, on HSE06's bands with spin–orbit coupling, as our own script fitted them to its levels and r²SCAN's", "program": "The DFT code and BoltzTraP2 26.3.1", "known_error": "In our only tests with gaps over 1 eV in r²SCAN, on three oxides and TiCoSb, whose gaps reach 2.2 eV, it fell short of all 14 measured coefficients, typically by a third."}, "notes": ["BoltzTraP2 interpolated the bands from 106 k-points that symmetry leaves distinct, and misses further points near the edges by about 2 meV.", "Each mass is that of one parabolic band with as many electrons and the same conductivity or Seebeck coefficient.", "The values without an axis are for grains of all orientations side by side.", "While one sign of carrier conducts, the coefficient depends on how the relaxation time changes with energy, and not on its length. The second set of values has scattering in proportion to the density of states, which in doped crystals missed measurements by more, nearly always falling short, and sometimes had the wrong sign.", "Doping only moves the Fermi level in the static crystal's bands, which is crude at 10²¹ per cm³. Phonon drag and polarons are left out, and whether the crystal can be so doped or so heated isn't calculated.", "The remaining notes are on the crystal's structure and ground state.", "The gap in r²SCAN is typically 20 to 30% too narrow, by our tests."], "caution": "Some of these results are doubtful; see the notes after them.", "values": {"net_doping_per_cm3": [1e+18, 1e+19, 1e+20, 1e+21], "seebeck_coefficient_microvolt_per_K": {"300 K": [-380, -192, -56, null], "600 K": [-469, -274, -105, null], "900 K": [-523, -326, -148, null]}, "seebeck_coefficient_with_scattering_by_density_of_states_microvolt_per_K": {"300 K": [-332, -151, -33, null], "600 K": [-421, -228, -66, null], "900 K": [-471, -275, -100, null]}, "seebeck_coefficient_by_axis_microvolt_per_K": {"a": {"300 K": [-379, -191, -57, null], "600 K": [-469, -274, -104, null], "900 K": [-522, -326, -146, null]}, "c": {"300 K": [-383, -194, -54, null], "600 K": [-469, -274, -105, null], "900 K": [-524, -328, -152, null]}}, "conductivity_over_relaxation_time_1e18_per_ohm_m_s": {"300 K": [0.067, 0.67, 6.4, null], "600 K": [0.065, 0.65, 6.1, null], "900 K": [0.063, 0.62, 5.9, null]}, "conductivity_over_relaxation_time_by_axis_1e18_per_ohm_m_s": {"a": {"300 K": [0.067, 0.66, 6.4, null], "600 K": [0.065, 0.64, 6.1, null], "900 K": [0.062, 0.62, 5.9, null]}, "c": {"300 K": [0.068, 0.68, 6.4, null], "600 K": [0.066, 0.66, 6.2, null], "900 K": [0.064, 0.64, 6.1, null]}}, "fermi_level_above_the_conduction_band_bottom_eV": {"300 K": [-0.05, 0.02, 0.18, null], "600 K": [-0.15, -0.03, 0.17, null], "900 K": [-0.28, -0.09, 0.15, null]}, "conductivity_mass_in_electron_masses": {"300 K": [0.42, 0.42, 0.44, null], "600 K": [0.43, 0.43, 0.46, null], "900 K": [0.45, 0.45, 0.48, null]}, "seebeck_mass_in_electron_masses": {"300 K": [0.41, 0.42, 0.41, null], "600 K": [0.41, 0.41, 0.41, null], "900 K": [0.42, 0.42, 0.43, null]}, "highest_power_factor_over_relaxation_time_1e10_W_per_m_K2_s": {"300 K": 2.7, "600 K": 8.5, "900 K": 16}, "doping_at_that_power_factor_per_cm3": {"300 K": 2e+19, "600 K": 5e+20, "900 K": 5e+20}, "seebeck_coefficient_at_that_power_factor_microvolt_per_K": {"300 K": -130, "600 K": -55, "900 K": -74}, "with_a_coefficient_of_at_least_100_microvolt_per_K": {"highest_power_factor_over_relaxation_time_1e10_W_per_m_K2_s": {"600 K": 7.1, "900 K": 14}, "doping_at_that_power_factor_per_cm3": {"600 K": 6e+19, "900 K": 2e+20}, "seebeck_coefficient_at_that_power_factor_microvolt_per_K": {"600 K": -141, "900 K": -101}}, "gap_of_these_bands_eV": 5.53}, "structure": {"cell": {"a": 8.182, "c": 5.086}, "sites": [["La", "3d", 0.329, 0.0819, 0], ["Ga", "1a", 0, 0, 0.4862], ["Ga", "1b", "1/3", "2/3", 1.0194], ["Ga", "3d", 0.098, 0.6648, 0.5038], ["Si", "1c", "2/3", "1/3", 0.5542], ["O", "1a", 0, 0, 0.8424], ["O", "1c", "2/3", "1/3", 0.2372], ["O", "3d", -0.0067, 0.7928, 0.3346], ["O", "3d", 0.121, 0.5078, 0.2707], ["O", "3d", 0.2122, 0.4378, 0.7992], ["O", "3d", 0.5137, 0.3811, 0.6917]], "relaxed_in": "r²SCAN", "starting_structure": "a calculated one from the Materials Project"}, "ground_state": {"method": "r²SCAN", "program": "dft", "energy_above_hull_meV_per_atom": 1, "magnetic_order": "none"}, "notes_on_the_results": {"notes": ["The bands are r²SCAN's, corrected by a fit to HSE06's own levels at 48 k-points. Near the edges the fit misses a point that is left out of it by about 10 meV, on average.", "The bands have a gap of 5.53 eV, against a gap of 4.48 eV in r²SCAN with spin–orbit coupling. HSE06 places f bands only roughly, so these results would be unreliable if the narrow f bands of La lay near a band edge, which this calculation doesn't tell.", "Within 0.3 eV of their bottom, the conduction bands have minima at Γ (one valley).", "A null Seebeck coefficient at one doping is where the Fermi level would lie over 0.5 eV beyond the gap, which wasn't calculated.", "The highest power factor is sought among the dopings of 10¹⁷ to 10²¹ per cm³ that give the coefficient the carriers' own sign, and leave the Fermi level within 0.5 eV of the gap. At 600 and 900 K it is still rising at one of those limits. At 600 and 900 K its coefficient is under 100 μV/K in size, so the carriers' own conduction of heat would leave a poor thermoelectric."]}, "run_times": {"this_property": ["r²SCAN+SOC single point with band energies, 7 runs (23 atoms, 36 k-points): from 23 s (bands at 4 k-points) to 86 s (bands at 6 k-points) on 16 vCPUs (Intel Xeon), summing to 6.3 min.", "Gaussian-process model of a hybrid's correction to the bands, 4 runs: 1 to 2 s each on 4 vCPUs (Intel Xeon), summing to 6 s.", "HSE06+SOC single point with band energies, 6 runs (23 atoms, 16 k-points, light settings): from 3.6 min (bands at 6 k-points) to 5.2 min (bands at 9 k-points) on 32 vCPUs (Intel Xeon), summing to 25 min.", "BoltzTraP2, band interpolation and Boltzmann transport (23 atoms, 32 bands, 106 irreducible k-points): 7 s on 4 vCPUs (Intel Xeon).", "BoltzTraP2, band interpolation and search for valleys (23 atoms, 32 bands, 106 irreducible k-points): 3 s on 4 vCPUs (Intel Xeon).", "Together these used 15 vCPU-hours."]}}